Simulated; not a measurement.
{"what": "The passage of one Ta atom through monolayer GaSe with no defect.", "series": ["Metals through monolayer GaSe with no defect (the metal changes)", "Ta through openings in monolayer GaSe (the opening changes)", "Ta through sheets with no defect (the sheet changes)"], "method": "Plane-wave PAW DFT in our DFT code, with a smooth cutoff about 450 eV, Gaussian smearing of 0.01 eV, a dipole correction and a search for lower electronic states at each minimum and top. Structures, and every value that names no other method, are from r²SCAN+rVV10 on Γ alone, at its own lattice constant. The values of HSE06+rVV10, rev-vdW-DF2, RPBE are single points at those structures, and not their own minima or saddles. HSE06's rVV10 has our DFT code's own fitted damping. RPBE has no dispersion. Each value under energies includes the change that r²SCAN+rVV10 gave on a Γ-centred 3×3 k-mesh. The periodic cell is neutral, with one guest, and the sheet free-standing, with no substrate, metal film or field. Energies are static, with no zero-point or thermal terms, and with collinear spin and no spin–orbit coupling.", "search": "The learned potential PET-MAD-S 1.6 proposed the structures: it dropped the atom on up to ten spots of each face (or of one, where they're alike) and put it at 16 random places in the sheet, all within 2.8 Å of the cell's middle, and relaxed 5 ways through, of which 1 had its minima relaxed in DFT. The minima and tops given here were then relaxed in r²SCAN+rVV10, with every atom free and the cell fixed, the tops by a climbing elastic band. The atom was also dropped on any of the usual sites that those lacked in r²SCAN+rVV10 itself. The path is the lowest over all those hops, which may be joined through copies by symmetry. Hops that looked far lower than the highest weren't climbed. No path was tried on which the atom stays behind in place of one of the sheet's, so a lower route may exist.", "lab_check": "The barriers are unchecked, as we found no measured one for a metal's passage through a known opening. Against related measurements, mostly on supported sheets or bulk crystals, r²SCAN+rVV10 missed two of our marks. Taking a top under the free atom's energy plus 0.3 eV as passable, it gave 4 of 5 reported outcomes (3 of them inferred with DFT's help), but not the only one that was blocked, Au at bilayer silica. For K on graphene it gave a binding 46% (0.46 eV) stronger, and a height just over 7% lower, than those on graphite, against marks of 25% and 7%. It met our marks on 6 bond lengths in graphene's holes (1.2% off on average; 4 are EXAFS fits of N-doped carbon powders) and on adatoms' sites and magnetism (5 of 6 right, but not Co's site).", "known_errors": "The search can miss a lower path or minimum. A second one, with other random starts and twice the effort, moved 5 of 58 random cases' barriers by over 0.1 eV: one down by 0.4 eV (53%), and four up by 8 to 14%. Another learned potential led DFT to a barrier over 0.1 eV lower in 2 of 27 (by 4 to 5%), and to such a deeper minimum in 1 of 28 (by 7% of its binding). Cells about twice as large moved 10 barriers by 0.05 eV on average (1.5% of their mean, but 45% of the smallest), and their binding energies by up to 7%, though the cases that depend most on the k-mesh weren't among them. In 4 cases VASP, on the same structures, differed by up to 0.02 eV in the barrier (at most 8%) and up to 0.13 eV in the binding energy (29% of that one).", "definitions": "A minimum counts if the guest has pulled none of the sheet's atoms from its place, or else only where no other was found. A landing is the lowest such one that an atom dropped from that side relaxed into, which can lie within the sheet, or at which the proposed paths stopped at over 2.9 Å from the middle on that side, if the way from there has the same top. A barrier is the path's top over that landing, so it leaves out the energy to get away again afterwards. The binding energy is the free atom's and the empty sheet's, less that of the deepest minimum that counts, which needn't lie on the path. A height is over the sheet's middle plane, as that lies about the atom. The solid metal is bcc Ta. An atom is out of its place if it has lost over half of its bonds or, except at a landing, if the guest has taken its site. Such exchanges weren't searched for, and can lie much deeper.", "empty_sheet": {"cell": "Ga32Se32", "unstrained_lattice_constant_A": 3.751, "faces_are_alike": true, "widest_straight_channel_radius_to_the_nuclei_A": 2.17, "cell_moment_muB": {"r²SCAN+rVV10": 0.0, "HSE06+rVV10": 0.0, "rev-vdW-DF2": 0.0, "RPBE": 0.0}, "highest_filled_and_lowest_empty_level_from_the_upper_vacuum_eV": {"r²SCAN+rVV10": [-6.15, -3.47], "HSE06+rVV10": [-6.45, -3.37]}}, "free_atom_moment_muB": {"r²SCAN+rVV10": 3.0, "HSE06+rVV10": 3.0, "rev-vdW-DF2": 3.0, "RPBE": 3.0}, "outcome": "A trap lies on the path, out of which the atom has to climb about 3.2 eV in r²SCAN+rVV10, more than the barrier from above. The highest hop stays outside the sheet, on one face, so the crossing itself is easier than the barrier.", "energies": {"barrier_from_above_eV": {"r²SCAN+rVV10": 0.06, "HSE06+rVV10": 0.06, "rev-vdW-DF2": 0.13, "RPBE": 0.08}, "binding_energy_eV": {"r²SCAN+rVV10": 4.55, "HSE06+rVV10": 4.52, "rev-vdW-DF2": 4.66, "RPBE": 3.99}, "top_over_the_free_atom_eV": {"r²SCAN+rVV10": -1.33, "HSE06+rVV10": -1.21, "rev-vdW-DF2": -1.3, "RPBE": -0.82}, "top_over_the_deepest_minimum_eV": {"r²SCAN+rVV10": 3.22, "HSE06+rVV10": 3.31, "rev-vdW-DF2": 3.36, "RPBE": 3.17}, "deepest_minimum_over_the_solid_metal_eV": {"r²SCAN+rVV10": 3.76}, "top_over_the_solid_metal_eV": {"r²SCAN+rVV10": 6.98}}, "agreement": {"barrier_from_above": "The 4 functionals span 0.07 eV, and agree on the sign.", "binding_energy": "The 4 functionals span 0.67 eV (15% of r²SCAN+rVV10's value), and agree on the sign.", "top_over_the_free_atom": "The 4 functionals span 0.51 eV (38% of r²SCAN+rVV10's value), and agree on the sign."}, "landing_from_above": {"height_A": 4.2, "nearest_neighbours_A": {"Se": [2.64, 2.66, 2.9]}, "guest_hirshfeld_moment_muB": 3.45, "guest_bader_charge_e": 0.63, "largest_move_of_a_sheet_atom_A": 0.35, "cell_moment_muB": {"r²SCAN+rVV10": 5.0, "HSE06+rVV10": 5.0, "rev-vdW-DF2": 3.0, "RPBE": 5.0}, "highest_filled_and_lowest_empty_level_from_the_upper_vacuum_eV": {"r²SCAN+rVV10": [-4.01, -3.56], "HSE06+rVV10": [-4.12, -3.45]}}, "deepest_minimum": {"height_A": 0.0, "nearest_neighbours_A": {"Ga": [2.58, 2.58, 2.58, 2.59, 2.6, 2.6], "Se": [2.98, 2.98]}, "guest_hirshfeld_moment_muB": 0.57, "guest_bader_charge_e": 0.75, "sheet_bonds_opened": ["Ga–Ga from 2.43 to 2.94 Å", "Ga–Ga from 2.43 to 2.98 Å", "Ga–Ga from 2.43 to 3.19 Å"], "largest_move_of_a_sheet_atom_A": 0.6, "cell_moment_muB": {"r²SCAN+rVV10": 1.0, "HSE06+rVV10": 1.0, "rev-vdW-DF2": 1.0, "RPBE": 1.0}, "highest_filled_and_lowest_empty_level_from_the_upper_vacuum_eV": {"r²SCAN+rVV10": [-5.06, -4.29], "HSE06+rVV10": [-5.32, -4.2]}}, "top_of_the_path": {"height_A": 4.27, "nearest_neighbours_A": {"Se": [2.59, 2.65]}, "guest_hirshfeld_moment_muB": 3.62, "guest_bader_charge_e": 0.56, "largest_move_of_a_sheet_atom_A": 0.24, "cell_moment_muB": {"r²SCAN+rVV10": 5.0, "HSE06+rVV10": 5.0, "rev-vdW-DF2": 5.0, "RPBE": 5.0}, "highest_filled_and_lowest_empty_level_from_the_upper_vacuum_eV": {"r²SCAN+rVV10": [-3.92, -3.42], "HSE06+rVV10": [-4.01, -3.31]}, "energy_of_bending_the_sheet_alone_eV": 0.32}, "lower_minimum_with_an_atom_of_the_sheet_out_of_its_place": {"under_the_deepest_that_counts_eV": 0.29, "height_A": 1.59, "from_the_axis_A": 1.99, "nearest_neighbours_A": {"Se": [2.34, 2.46, 2.46], "Ga": [2.54, 2.81]}, "sheet_bonds_opened": ["Ga–Ga from 2.43 to 2.98 Å", "Ga–Se from 2.46 to 4.30 Å", "Ga–Se from 2.46 to 4.30 Å", "Ga–Se from 2.46 to 4.07 Å", "Ga–Se from 2.46 to 4.07 Å"], "sheet_bonds_made": ["Ga–Ga from 3.75 to 2.40 Å", "Ga–Ga from 3.75 to 2.40 Å"]}, "path": {"about": "From above to below, in r²SCAN+rVV10, without the finer mesh. Energies count from the landing from above, and the images' include the smearing's entropy.", "steps": [{"minimum_eV": 0.0, "height_A": 4.2, "nearest_neighbours_A": {"Se": [2.64, 2.66, 2.9]}}, {"hop": "climbed", "top_eV": 0.06, "images_height_A": [4.2, 4.27, 3.38, 2.69, 2.74, 2.67], "images_eV": [0.0, 0.06, -1.26, -1.38, -2.44, -3.19], "images_cell_moment_muB": [5.0, 5.0, 3.0, 1.0, 1.0, 1.0]}, {"minimum_eV": -3.19, "height_A": 2.67, "nearest_neighbours_A": {"Se": [2.28, 2.71, 2.71], "Ga": [2.57, 2.57, 2.89]}}, {"hop": "not climbed, as it looked far lower than the highest"}, {"minimum_eV": -2.37, "height_A": 0.34, "nearest_neighbours_A": {"Ga": [2.56, 2.56, 2.57, 2.65, 2.65, 2.69], "Se": [2.85, 2.94, 2.94]}}, {"hop": "not climbed, as it looked far lower than the highest"}, {"minimum_eV": -3.16, "height_A": 0.0, "nearest_neighbours_A": {"Ga": [2.58, 2.58, 2.58, 2.59, 2.6, 2.6], "Se": [2.98, 2.98]}}, {"hop": "climbed", "top_eV": -1.69, "images_height_A": [0.0, -0.06, -0.11, -0.51, -0.78, -0.79, -0.75], "images_eV": [-3.16, -2.94, -2.53, -1.69, -2.11, -2.62, -2.67], "images_cell_moment_muB": [1.0, 1.0, 1.0, 1.0, 1.0, 1.0, 1.0]}, {"minimum_eV": -2.67, "height_A": -0.75, "nearest_neighbours_A": {"Ga": [2.49, 2.49, 2.54, 2.69, 2.69, 2.8], "Se": [2.84, 2.84, 2.93]}}, {"hop": "not climbed, as it looked far lower than the highest"}, {"minimum_eV": -3.19, "height_A": -2.67, "nearest_neighbours_A": {"Se": [2.28, 2.71, 2.71], "Ga": [2.57, 2.57, 2.89]}}, {"hop": "a copy of another by symmetry", "top_eV": 0.06, "images_height_A": [-2.67, -2.74, -2.69, -3.38, -4.27, -4.2], "images_eV": [-3.19, -2.44, -1.38, -1.26, 0.06, 0.0], "images_cell_moment_muB": [1.0, 1.0, 1.0, 3.0, 5.0, 5.0]}, {"minimum_eV": 0.0, "height_A": -4.2, "nearest_neighbours_A": {"Se": [2.64, 2.66, 2.9]}}]}, "structures": {"about": "Cartesian positions in Å, from r²SCAN+rVV10, of the guest and of 24 of the sheet's atoms about its way.", "cell": [[15.003, 0.0, 0.0], [-7.501, 12.993, 0.0], [0.0, 0.0, 19.0]], "empty": ["Ga 0.00 2.17 1.22", "Ga 0.00 2.17 -1.22", "Se 1.88 1.08 2.37", "Se 1.88 1.08 -2.37", "Se 0.00 4.33 2.37", "Se 0.00 4.33 -2.37", "Ga 1.88 -1.08 1.22", "Ga 1.88 -1.08 -1.22", "Se 3.75 -2.17 2.37", "Se 3.75 -2.17 -2.37", "Ga 3.75 2.17 1.22", "Ga 3.75 2.17 -1.22", "Se -3.75 -2.17 2.37", "Se -3.75 -2.17 -2.37", "Ga -3.75 2.17 1.22", "Ga -3.75 2.17 -1.22", "Se -1.88 1.08 2.37", "Se -1.88 1.08 -2.37", "Ga 0.00 -4.33 1.22", "Ga 0.00 -4.33 -1.22", "Ga -1.88 -1.08 1.22", "Ga -1.88 -1.08 -1.22", "Se 0.00 -2.17 2.37", "Se 0.00 -2.17 -2.37"], "landing_from_above": ["Ta 0.32 0.15 4.21", "Ga -0.08 2.18 1.19", "Ga -0.08 2.18 -1.25", "Se 1.86 1.04 2.26", "Se 1.85 1.09 -2.33", "Se 0.00 4.33 2.38", "Se 0.00 4.35 -2.39", "Ga 1.91 -1.16 1.15", "Ga 1.87 -1.12 -1.28", "Se 3.76 -2.17 2.38", "Se 3.76 -2.18 -2.42", "Ga 3.85 2.22 1.23", "Ga 3.74 2.17 -1.20", "Se -3.75 -2.16 2.37", "Se -3.76 -2.17 -2.36", "Ga -3.72 2.14 1.21", "Ga -3.84 2.21 -1.24", "Se -1.67 0.98 2.64", "Se -1.94 1.10 -2.41", "Ga 0.01 -4.35 1.24", "Ga -0.01 -4.33 -1.20", "Ga -1.87 -1.05 1.24", "Ga -1.90 -1.04 -1.21", "Se 0.03 -2.12 2.42", "Se -0.04 -2.16 -2.38"], "deepest_minimum": ["Ta -0.10 -2.13 0.00", "Ga -0.02 2.12 1.22", "Ga -0.02 2.13 -1.22", "Se 1.89 1.10 2.39", "Se 1.89 1.10 -2.39", "Se 0.01 4.32 2.35", "Se 0.01 4.32 -2.35", "Ga 1.79 -1.17 1.47", "Ga 1.79 -1.17 -1.47", "Se 3.79 -2.18 2.43", "Se 3.79 -2.18 -2.43", "Ga 3.76 2.16 1.21", "Ga 3.76 2.16 -1.22", "Se -3.83 -2.19 2.49", "Se -3.83 -2.18 -2.49", "Ga -3.74 2.16 1.22", "Ga -3.74 2.16 -1.22", "Se -1.90 1.17 2.50", "Se -1.90 1.17 -2.50", "Ga 0.05 -4.24 1.49", "Ga 0.05 -4.23 -1.49", "Ga -1.86 -1.08 1.60", "Ga -1.86 -1.08 -1.59", "Se -0.01 -2.16 2.98", "Se -0.01 -2.16 -2.98"], "top_of_the_path": ["Ta 1.08 -0.27 4.26", "Ga -0.09 2.23 1.18", "Ga -0.04 2.18 -1.25", "Se 1.86 1.10 2.21", "Se 1.87 1.07 -2.33", "Se -0.01 4.35 2.39", "Se 0.00 4.34 -2.40", "Ga 1.87 -1.16 1.16", "Ga 1.85 -1.15 -1.27", "Se 3.74 -2.15 2.39", "Se 3.77 -2.18 -2.39", "Ga 3.86 2.22 1.21", "Ga 3.76 2.16 -1.22", "Se -3.75 -2.17 2.38", "Se -3.75 -2.17 -2.35", "Ga -3.75 2.17 1.23", "Ga -3.74 2.15 -1.20", "Se -1.87 1.09 2.42", "Se -1.88 1.06 -2.38", "Ga -0.03 -4.31 1.20", "Ga 0.00 -4.42 -1.24", "Ga -1.86 -1.08 1.25", "Ga -1.86 -1.10 -1.19", "Se 0.04 -2.02 2.57", "Se -0.03 -2.22 -2.39"]}, "run_times": ["relaxation with r²SCAN+rVV10 in our DFT code (4 atoms): 10 s on 8 vCPUs (AMD EPYC).", "starting structures, relaxed by the learned potential PET-MAD-S 1.6 (64 atoms): 26 s on 4 vCPUs (AMD EPYC).", "r²SCAN+rVV10 relaxations in our DFT code, with searches for lower electronic states, 12 runs (64 to 65 atoms): 45 to 1,117 s each on 16 vCPUs (AMD EPYC).", "a search for resting places and paths, by the learned potential PET-MAD-S 1.6 (65 atoms): 638 s on 8 vCPUs (AMD EPYC).", "r²SCAN+rVV10 climbing elastic band in our DFT code, with a search for lower electronic states at its top, 2 runs (65 atoms): 1,244 to 1,788 s each on 16 vCPUs (AMD EPYC).", "single points in our DFT code, with searches for lower electronic states, by r²SCAN+rVV10, rev-vdW-DF2, RPBE, 5 runs (1 to 65 atoms): 84 to 973 s each on 16 vCPUs (AMD EPYC).", "HSE06+rVV10 single point in our DFT code, started from r²SCAN+rVV10's, with searches for lower electronic states, 5 runs (1 to 65 atoms): 16 to 37 s each on one H200.", "single points in our DFT code, with searches for lower electronic states, by r²SCAN+rVV10 (64 atoms): 33 s on 16 vCPUs (AMD EPYC).", "r²SCAN+rVV10 relaxation of the solid metal in our DFT code (1 atoms): 20 s on 8 vCPUs (AMD EPYC)."]}